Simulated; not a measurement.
{"formula": "LaFe9Al2", "space_group": "P4/mbm", "property": "electric field gradients and quadrupole couplings", "method": {"name": "r²SCAN", "program": "dft", "known_error": "In our tests on 74 crystals, none a known magnet or with a U, 83 quadrupole couplings lay typically 10% from the measured ones, but small ones can be far off, and in four salts with nearly degenerate d orbitals Fe's Mössbauer splittings were mostly 1.6 to 3 times too large."}, "notes": ["The gradients are for atoms at rest. Vzz is the tensor's principal value of largest size. A coupling is the size of eQVzz/h, for the isotope's tabulated quadrupole moment Q (Stone, IAEA, INDC(NDS)-0833, 2021). A site's number counts its element's sites in the structure's order.", "At La, Fe1, Fe2 and Fe3, a coarser mesh of k-points may change the gradient by up to a quarter, or by 0.04 × 10²¹ V/m² where it is small.", "The gradients are those of the magnetic state, whose order, uneven filling of the orbitals or slight distortion can give a site a gradient or an asymmetry that the structure's symmetry forbids. Where it makes a site's atoms differ, the largest is given. An NQR line leaves out the hyperfine field of that order, which would split it.", "The remaining notes are on the crystal's structure and ground state.", "r²SCAN puts the magnetic metals Cr, Fe and Co too low in energy beside many of their compounds, so one that has been made can seem unstable, most of all where that element is among its competing phases.", "r²SCAN can give a metal moments that are too large, or that the real one lacks, and can choose the wrong order."], "caution": "Some of these results are doubtful; see the notes after them.", "values": {"sites": {"La": {"Vzz_1e21_V_per_m2": 3.68, "asymmetry": 0.0, "isotope": "139La", "quadrupole_coupling_size_MHz": 18.3, "highest_NQR_line_MHz": 3.93}, "Fe1": {"Vzz_1e21_V_per_m2": 5.86, "asymmetry": 0.93}, "Fe2": {"Vzz_1e21_V_per_m2": -6.8, "asymmetry": 0.21}, "Fe3": {"Vzz_1e21_V_per_m2": 1.35, "asymmetry": 0.86}, "Al": {"Vzz_1e21_V_per_m2": 0.4, "asymmetry": 0.33, "Vzz_axis": "along c", "isotope": "27Al", "quadrupole_coupling_size_MHz": 1.43, "highest_NQR_line_MHz": 0.421}}}, "structure": {"cell": {"a": 8.412, "c": 4.885}, "sites": [["La", "2a", 0, 0, 0], ["Fe", "2c", 0, 0.5, 0.5], ["Fe", "8j", 0.0687, 0.2172, 0.5], ["Fe", "8k", 0.1764, 0.6764, 0.2507], ["Al", "4g", 0.3814, 0.8814, 0]], "relaxed_in": "r²SCAN", "starting_structure": "a calculated one from the Alexandria database"}, "ground_state": {"method": "r²SCAN", "program": "dft", "energy_above_hull_meV_per_atom": 129, "magnetic_order": "antiferromagnetic"}, "notes_on_the_results": {"notes": ["By Löwdin's projections, Al's p orbital along the axis of Vzz holds 0.92 electrons, and the two across it 0.92 each on average. These counts move charge from anions to cations, so they compare only between sites with like neighbours, and to about 0.03 electron. In our tests an imbalance of under 0.2 electron followed the gradient poorly.", "Where the asymmetry is near 1, Vzz's sign and axis say little."]}, "run_times": {"this_property": ["r²SCAN single point with electric field gradients, 2 runs (48 atoms, spin-polarised): 68 s (5×5×5 k-mesh) and 2.0 min (150 k-points) on 16 vCPUs (Intel Xeon).", "r²SCAN single point (48 atoms, 150 k-points, spin-polarised): 73 s on 16 vCPUs (AMD EPYC).", "Together these used 69 vCPU-minutes."]}}